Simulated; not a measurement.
{"formula": "CoGaAlO4", "space_group": "P4_1", "property": "infrared spectrum", "method": {"name": "r²SCAN+U (U = 2.3 eV on Co), from the harmonic vibrations at Γ and the Born charges, with those charges from Berry phases, and with the electronic permittivity in HSE06", "program": "dft", "known_error": "In our tests of r²SCAN on 200 measured infrared and Raman lines of 41 crystals, half of the frequencies were within 1.6% and nine in ten within 7%, soft ones worst, but no intensity was compared with a measurement; none of those tests was on a magnet."}, "notes": ["In our tests HSE06's electronic permittivity was 5% below the measured one in MnO, and 7 to 25% below PBEsol+U's in four oxides.", "By symmetry, the optical modes are 21B, seen in Raman spectra alone; and 20A + 20E, seen in both Raman and infrared spectra.", "Only a few kinds of bond are examined in naming a mode's motion, so it may also stretch others.", "The lines are at their harmonic, transverse frequencies. Stability away from Γ wasn't calculated. Intensities are areas, averaged over directions and for a mole of the formula as it's written. A relative one has the largest as 100, and is null where symmetry forbids the line. Brackets give the direction of the field that is absorbed. Only the main shares of the kinetic energy are given.", "The remaining notes are on the crystal's structure and ground state.", "In our tests on oxides, the gap in r²SCAN with a U missed measured ones by 0.5 eV on average, and was about as often too wide as too narrow.", "r²SCAN+U can choose the wrong magnetic order, or give one to a crystal that really has none.", "With a U, an order of the d orbitals can distort a crystal far more than it really does."], "structure": {"cell": {"a": 5.818, "c": 8.104}, "sites": [["Co", "4a", 0.0002, 0.245, 0], ["Ga", "4a", 0.2566, 0.7427, 0.1243], ["Al", "4a", 0.2481, 0.4994, 0.7489], ["O", "4a", 0.0152, 0.7271, 0.7549], ["O", "4a", 0.0178, 0.268, 0.7424], ["O", "4a", 0.2674, 0.4845, 0.9842], ["O", "4a", 0.2697, 0.5138, 0.5149]], "relaxed_in": "r²SCAN+U (U = 2.3 eV on Co)", "starting_structure": "a calculated one from the Open Quantum Materials Database"}, "values": {"infrared_active_lines": 40, "strongest_line_cm-1": 561, "its_intensity_km_per_mol": 720, "total_intensity_km_per_mol": 4661, "highest_polar_longitudinal_frequency_cm-1": 773, "lines": [{"frequency_cm-1": 141, "symmetry": "B", "relative_intensity": null, "raman_active": true, "kinetic_energy": "Co 54%, Ga 33%"}, {"frequency_cm-1": 147, "symmetry": "A (∥ c)", "relative_intensity": 0, "raman_active": true, "kinetic_energy": "Ga 42%, Co 40%"}, {"frequency_cm-1": 168, "symmetry": "E (⊥ c)", "relative_intensity": 0, "raman_active": true, "kinetic_energy": "Co 80%"}, {"frequency_cm-1": 169, "symmetry": "A (∥ c)", "relative_intensity": 0, "raman_active": true, "kinetic_energy": "Co 54%, O 21%"}, {"frequency_cm-1": 170, "symmetry": "B", "relative_intensity": null, "raman_active": true, "kinetic_energy": "Co 59%, O 16%"}, {"frequency_cm-1": 191, "symmetry": "A (∥ c)", "relative_intensity": 1, "raman_active": true, "kinetic_energy": "Ga 59%, Co 28%"}, {"frequency_cm-1": 191, "symmetry": "B", "relative_intensity": null, "raman_active": true, "kinetic_energy": "Ga 34%, Co 32%, Al 20%"}, {"frequency_cm-1": 194, "symmetry": "B", "relative_intensity": null, "raman_active": true, "kinetic_energy": "Ga 64%, Co 17%, O 16%"}, {"frequency_cm-1": 197, "symmetry": "E (⊥ c)", "relative_intensity": 5, "raman_active": true, "kinetic_energy": "Co 51%, Ga 30%"}, {"frequency_cm-1": 208, "symmetry": "B", "relative_intensity": null, "raman_active": true, "kinetic_energy": "Ga 79%"}, {"frequency_cm-1": 209, "symmetry": "A (∥ c)", "relative_intensity": 1, "raman_active": true, "kinetic_energy": "Ga 54%, Co 22%"}, {"frequency_cm-1": 214, "symmetry": "E (⊥ c)", "relative_intensity": 0, "raman_active": true, "kinetic_energy": "Ga 80%, O 16%"}, {"frequency_cm-1": 219, "symmetry": "E (⊥ c)", "relative_intensity": 3, "raman_active": true, "kinetic_energy": "Ga 70%"}, {"frequency_cm-1": 229, "symmetry": "B", "relative_intensity": null, "raman_active": true, "kinetic_energy": "Co 69%"}, {"frequency_cm-1": 234, "symmetry": "E (⊥ c)", "relative_intensity": 0, "raman_active": true, "kinetic_energy": "Co 53%, Ga 26%"}, {"frequency_cm-1": 252, "symmetry": "A (∥ c)", "relative_intensity": 1, "raman_active": true, "kinetic_energy": "Co 55%, Ga 32%"}, {"frequency_cm-1": 282, "symmetry": "A (∥ c)", "relative_intensity": 9, "raman_active": true, "kinetic_energy": "O 44%, Al 28%, Co 24%"}, {"frequency_cm-1": 293, "symmetry": "E (⊥ c)", "relative_intensity": 1, "raman_active": true, "kinetic_energy": "O 59%, Al 32%"}, {"frequency_cm-1": 319, "symmetry": "A (∥ c)", "relative_intensity": 10, "raman_active": true, "kinetic_energy": "O 89%"}, {"frequency_cm-1": 336, "symmetry": "E (⊥ c)", "relative_intensity": 5, "raman_active": true, "kinetic_energy": "O 68%, Al 21%"}, {"frequency_cm-1": 339, "symmetry": "A (∥ c)", "relative_intensity": 2, "raman_active": true, "kinetic_energy": "O 96%"}, {"frequency_cm-1": 349, "symmetry": "B", "relative_intensity": null, "raman_active": true, "kinetic_energy": "Al 49%, O 32%, Co 19%"}, {"frequency_cm-1": 360, "symmetry": "B", "relative_intensity": null, "raman_active": true, "kinetic_energy": "O 94%"}, {"frequency_cm-1": 365, "symmetry": "B", "relative_intensity": null, "raman_active": true, "kinetic_energy": "O 36%, Al 33%, Ga 27%"}, {"frequency_cm-1": 370, "symmetry": "E (⊥ c)", "relative_intensity": 9, "raman_active": true, "kinetic_energy": "O 79%"}, {"frequency_cm-1": 376, "symmetry": "E (⊥ c)", "relative_intensity": 48, "raman_active": true, "kinetic_energy": "O 44%, Co 29%, Al 21%"}, {"frequency_cm-1": 388, "symmetry": "A (∥ c)", "relative_intensity": 2, "raman_active": true, "kinetic_energy": "Al 45%, O 38%, Ga 17%"}, {"frequency_cm-1": 396, "symmetry": "B", "relative_intensity": null, "raman_active": true, "kinetic_energy": "O 81%"}, {"frequency_cm-1": 398, "symmetry": "A (∥ c)", "relative_intensity": 23, "raman_active": true, "kinetic_energy": "O 56%, Co 29%"}, {"frequency_cm-1": 406, "symmetry": "B", "relative_intensity": null, "raman_active": true, "kinetic_energy": "O 66%, Al 19%"}, {"frequency_cm-1": 408, "symmetry": "E (⊥ c)", "relative_intensity": 15, "raman_active": true, "kinetic_energy": "O 85%"}, {"frequency_cm-1": 424, "symmetry": "A (∥ c)", "relative_intensity": 22, "raman_active": true, "kinetic_energy": "O 81%"}, {"frequency_cm-1": 435, "symmetry": "B", "relative_intensity": null, "raman_active": true, "kinetic_energy": "O 63%, Al 19%, Co 18%"}, {"frequency_cm-1": 437, "symmetry": "A (∥ c)", "relative_intensity": 6, "raman_active": true, "kinetic_energy": "O 82%"}, {"frequency_cm-1": 456, "symmetry": "E (⊥ c)", "relative_intensity": 71, "raman_active": true, "kinetic_energy": "O 59%, Al 36%"}, {"frequency_cm-1": 468, "symmetry": "B", "relative_intensity": null, "raman_active": true, "kinetic_energy": "O 78%, Al 18%", "motion": "stretches Al–O"}, {"frequency_cm-1": 468, "symmetry": "E (⊥ c)", "relative_intensity": 47, "raman_active": true, "kinetic_energy": "Al 61%, O 25%", "motion": "stretches Al–O"}, {"frequency_cm-1": 469, "symmetry": "A (∥ c)", "relative_intensity": 19, "raman_active": true, "kinetic_energy": "Al 50%, O 37%"}, {"frequency_cm-1": 484, "symmetry": "E (⊥ c)", "relative_intensity": 46, "raman_active": true, "kinetic_energy": "O 85%"}, {"frequency_cm-1": 494, "symmetry": "A (∥ c)", "relative_intensity": 40, "raman_active": true, "kinetic_energy": "Al 48%, O 47%", "motion": "stretches Al–O"}, {"frequency_cm-1": 516, "symmetry": "B", "relative_intensity": null, "raman_active": true, "kinetic_energy": "O 92%", "motion": "stretches Al–O"}, {"frequency_cm-1": 525, "symmetry": "E (⊥ c)", "relative_intensity": 17, "raman_active": true, "kinetic_energy": "O 92%"}, {"frequency_cm-1": 531, "symmetry": "E (⊥ c)", "relative_intensity": 0, "raman_active": true, "kinetic_energy": "O 95%", "motion": "stretches Al–O"}, {"frequency_cm-1": 537, "symmetry": "B", "relative_intensity": null, "raman_active": true, "kinetic_energy": "O 84%"}, {"frequency_cm-1": 558, "symmetry": "B", "relative_intensity": null, "raman_active": true, "kinetic_energy": "Al 69%, O 27%", "motion": "stretches Al–O"}, {"frequency_cm-1": 558, "symmetry": "A (∥ c)", "relative_intensity": 0, "raman_active": true, "kinetic_energy": "O 98%"}, {"frequency_cm-1": 561, "symmetry": "E (⊥ c)", "relative_intensity": 100, "raman_active": true, "kinetic_energy": "O 69%, Al 26%", "motion": "stretches Al–O"}, {"frequency_cm-1": 572, "symmetry": "B", "relative_intensity": null, "raman_active": true, "kinetic_energy": "O 89%"}, {"frequency_cm-1": 582, "symmetry": "B", "relative_intensity": null, "raman_active": true, "kinetic_energy": "O 86%", "motion": "stretches Al–O and Ga–O"}, {"frequency_cm-1": 584, "symmetry": "A (∥ c)", "relative_intensity": 50, "raman_active": true, "kinetic_energy": "O 79%, Al 17%", "motion": "stretches Al–O and Ga–O"}, {"frequency_cm-1": 586, "symmetry": "A (∥ c)", "relative_intensity": 2, "raman_active": true, "kinetic_energy": "O 80%, Al 16%"}, {"frequency_cm-1": 623, "symmetry": "A (∥ c)", "relative_intensity": 23, "raman_active": true, "kinetic_energy": "O 88%", "motion": "stretches Ga–O"}, {"frequency_cm-1": 626, "symmetry": "A (∥ c)", "relative_intensity": 1, "raman_active": true, "kinetic_energy": "O 91%", "motion": "stretches Ga–O and Al–O"}, {"frequency_cm-1": 627, "symmetry": "B", "relative_intensity": null, "raman_active": true, "kinetic_energy": "O 92%", "motion": "stretches Ga–O and Al–O"}, {"frequency_cm-1": 630, "symmetry": "E (⊥ c)", "relative_intensity": 27, "raman_active": true, "kinetic_energy": "O 93%", "motion": "stretches Ga–O"}, {"frequency_cm-1": 638, "symmetry": "E (⊥ c)", "relative_intensity": 37, "raman_active": true, "kinetic_energy": "O 80%, Al 19%", "motion": "stretches Al–O"}, {"frequency_cm-1": 650, "symmetry": "B", "relative_intensity": null, "raman_active": true, "kinetic_energy": "O 95%", "motion": "stretches Ga–O and Al–O"}, {"frequency_cm-1": 702, "symmetry": "E (⊥ c)", "relative_intensity": 0, "raman_active": true, "kinetic_energy": "O 91%", "motion": "stretches Ga–O and Al–O"}, {"frequency_cm-1": 734, "symmetry": "B", "relative_intensity": null, "raman_active": true, "kinetic_energy": "O 97%", "motion": "stretches Ga–O and Al–O"}, {"frequency_cm-1": 735, "symmetry": "E (⊥ c)", "relative_intensity": 0, "raman_active": true, "kinetic_energy": "O 91%", "motion": "stretches Ga–O"}, {"frequency_cm-1": 748, "symmetry": "A (∥ c)", "relative_intensity": 0, "raman_active": true, "kinetic_energy": "O 100%", "motion": "stretches Ga–O"}]}, "ground_state": {"method": "r²SCAN+U", "program": "dft", "energy_above_hull_meV_per_atom": 6, "magnetic_order": "antiferromagnetic"}, "notes_on_the_results": {"notes": ["The Born charges, as means over directions and each element's atoms, are 2.07 for Co, 2.97 for Ga, 3.06 for Al and −2.02 for O. A line's dipole needn't follow from the mean Born charges, since their principal values run from −2.52 to −1.73 for O.", "The remaining notes are on the crystal's structure and ground state.", "The crystal's structure is within 0.1 Å of space group P4_122.", "The crystal's relaxation began in space group P4_122 with 28 atoms in the primitive cell, and didn't keep that symmetry."]}, "run_times": {"this_property": ["r²SCAN+U finite-difference Γ-point phonons with their ground state (56 atoms, 36 k-points, spin-polarised): 49 min on 16 vCPUs (AMD EPYC).", "r²SCAN+U single point with Berry-phase polarisation, 43 runs (56 atoms, 4×4×4 k-mesh, spin-polarised): 36 s to 3.6 min each on 16 vCPUs (AMD EPYC), summing to 1.9 h.", "HSE06 single point (56 atoms, 3×3×3 k-mesh, spin-polarised): 76 min on 16 vCPUs (AMD EPYC).", "HSE06 DFPT permittivity and Born charges with their ground state (56 atoms, 3×3×3 k-mesh, further k-points of its own for the field's response, spin-polarised): 19 min on 32 vCPUs (AMD EPYC).", "Together these used 74 vCPU-hours."]}}